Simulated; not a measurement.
{"formula": "Li2ScIrO6", "space_group": "P2_1/c", "property": "plasma frequency and Fermi velocity", "method": {"name": "r²SCAN", "program": "The DFT code and BoltzTraP2 26.3.1", "known_error": "In our tests on 28 metals, its plasma frequencies missed the measured ones by 13% in the median and were mostly too high, most of all in the magnets Fe and FeSn, at 1.7 and 2.6 times the measured."}, "notes": ["BoltzTraP2 interpolated the bands from 1036 irreducible k-points. The sums over the Fermi surface are at 300 K, without spin–orbit coupling. The plasma frequency is Drude's, unscreened. All electrons are taken to have one mean free path λ, which isn't calculated. Correlations that make electrons heavier are left out.", "These are the figures of the magnetic order that is given, and can change much with that order.", "The remaining notes are on the crystal's structure and ground state.", "Without a U, r²SCAN can turn an insulating oxide or halide with moments into a metal.", "The magnetic orders were compared without spin–orbit coupling, which is strong on Ir, and can change which is lowest.", "r²SCAN can give a metal moments that are too large, or that the real one lacks, and can choose the wrong order."], "caution": "Some of these results are doubtful; see the notes after them.", "values": {"plasma_frequency_eV": 1.08, "rms_fermi_velocity_1e5_m_per_s": 1.46, "resistivity_times_mean_free_path_1e-16_ohm_m2": 70.1, "lowest_plasma_frequency_eV": 0.68, "highest_plasma_frequency_eV": 1.31, "resistivity_times_mean_free_path_along_best_axis_1e-16_ohm_m2": 50.1, "resistivity_times_mean_free_path_along_worst_axis_1e-16_ohm_m2": 140}, "structure": {"cell": {"a": 5.154, "b": 5.293, "c": 9.072, "beta": 124.32}, "sites": [["Li", "4e", 0.2384, 0.0288, 0.7466], ["Sc", "2a", 0, 0, 0], ["Ir", "2d", 0.5, 0, 0.5], ["O", "4e", 0.1452, 0.0538, 0.2627], ["O", "4e", 0.2475, 0.6661, 0.0594], ["O", "4e", 0.4121, 0.1907, 0.0664]], "relaxed_in": "r²SCAN", "starting_structure": "a calculated one from the Alexandria database"}, "ground_state": {"method": "r²SCAN", "program": "dft", "energy_above_hull_meV_per_atom": 84, "magnetic_order": "antiferromagnetic"}, "notes_on_the_results": {"notes": ["The plasma frequency is 1.31 eV at 3° from c, 1.15 along b and 0.68 at 3° from the normal to the bc plane, with a root mean square of 1.08. On their own k-mesh, these sums have 0.21 states per eV and atom at the Fermi level.", "The resistivity times λ is 50.1 × 10⁻¹⁶ Ω m² at 5° from c, 63.7 along b and 140 at 5° from the normal to the bc plane, with a harmonic mean of 70.1.", "In this method it has few carriers, whose number rests on a slight overlap of the bands, so these figures are only rough."]}, "run_times": {"this_property": ["r²SCAN single point with band energies, 10 runs (40 atoms, 240 k-points, spin-polarised): from 2.0 min (bands at 63 k-points) to 6.0 min (bands at 320 k-points) on 16 vCPUs (Intel Xeon), summing to 36 min.", "BoltzTraP2, band interpolation and Boltzmann transport, 4 runs (40 atoms, 16 bands): from 3 s (63 irreducible k-points) to 7 s (1,036 irreducible k-points) on 4 vCPUs (AMD EPYC), summing to 17 s.", "Together these used 9.7 vCPU-hours."]}}